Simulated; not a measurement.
{"formula": "GaTaF6", "space_group": "Fm-3m", "property": "effective masses", "method": {"name": "r²SCAN without spin–orbit coupling or phonons, as the bare bands' conductivity masses, averaged over each edge's carriers at 300 K", "program": "The DFT code and BoltzTraP2 26.3.1"}, "notes": ["The distance to the next band is the least at one k-point, among the states within 0.1 eV of the edge.", "Spin–orbit coupling on its heavy atoms can change the masses markedly.", "The remaining notes are on the crystal's structure and ground state.", "The gap of a halide in r²SCAN is typically 25 to 35% too narrow, by our tests.", "With spin–orbit coupling a gap in r²SCAN is usually too narrow, so it needn't be nearer the real one than the gap without."], "caution": "Some of these results are doubtful; see the notes after them.", "values": {"electron_mass_mₑ": 9.8, "electron_density_of_states_mass_mₑ": 14, "effective_density_of_conduction_states_at_300_K_per_cm3": 1.3e+21, "conduction_bottom_at": "L", "distance_to_the_next_conduction_band_eV": 0.0, "hole_mass_mₑ": 1.2, "hole_density_of_states_mass_mₑ": 2.8, "effective_density_of_valence_states_at_300_K_per_cm3": 1.2e+20, "valence_top_at": "L", "distance_to_the_next_valence_band_eV": 2.57}, "structure": {"cell": {"a": 9.056}, "sites": [["Ga", "4a", 0, 0, 0], ["Ta", "4b", 0.5, 0.5, 0.5], ["F", "24e", 0.2894, 0, 0]], "relaxed_in": "r²SCAN", "starting_structure": "a calculated one, made by putting other elements into a structure from the Materials Project or the Crystallography Open Database and relaxing it with the learned potential PET-OMat"}, "ground_state": {"method": "r²SCAN", "program": "dft", "energy_above_hull_meV_per_atom": 50, "magnetic_order": "none"}, "notes_on_the_results": {"on_the_method": {"known_error": "We have no test on bands as narrow as its electrons', whose masses depend strongly on the functional, and whose real carriers often hop as small polarons, while in our tests the holes' masses of nine semiconductors were 13% off HSE06's."}}, "run_times": {"this_property": ["r²SCAN single point with band energies, 3 runs (8 atoms, 4×4×4 k-mesh): from 6 s (bands at 20 k-points) to 12 s (bands at 89 k-points) on 4 vCPUs (AMD EPYC), summing to 26 s.", "r²SCAN single point with band energies, 2 runs (8 atoms, 4×4×4 k-mesh, bands at 320 k-points): 7 to 10 s each on 16 vCPUs (AMD EPYC).", "BoltzTraP2, band interpolation and Boltzmann transport (8 atoms, 4 bands, 130 irreducible k-points): 5 s on 4 vCPUs (AMD EPYC).", "Together these used 6.6 vCPU-minutes."]}}